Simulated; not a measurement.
{"formula": "Hf2InN", "space_group": "P6_3/mmc", "property": "electric field gradients and quadrupole couplings", "method": {"name": "r²SCAN", "program": "dft", "known_error": "In our tests on 74 crystals, 83 quadrupole couplings of various elements lay typically 10% from the measured ones, and within 25% four times in five, though small ones can be far off."}, "notes": ["The gradients are for atoms at rest. Vzz is the tensor's principal value of largest size. A coupling is the size of eQVzz/h, for the isotope's tabulated quadrupole moment Q (Stone, IAEA, INDC(NDS)-0833, 2021).", "Spin–orbit coupling is left out, which can move the gradients at and beside Hf and In. In our tests it moved some heavy elements' by next to nothing, and Bi's in Bi₂Se₃ by over half."], "caution": "Some of these results are doubtful; see the notes after them.", "structure": {"cell": {"a": 3.232, "c": 14.799}, "sites": [["Hf", "4f", "1/3", "2/3", 0.5845], ["In", "2c", "1/3", "2/3", 0.25], ["N", "2a", 0, 0, 0]], "relaxed_in": "r²SCAN", "starting_structure": "a calculated one, made by putting other elements into a structure from the Materials Project or the Crystallography Open Database and relaxing it with the learned potential PET-OMat"}, "values": {"sites": {"Hf": {"Vzz_1e21_V_per_m2": 8.85, "asymmetry": 0.0, "isotope": "177Hf", "quadrupole_coupling_size_MHz": 721, "highest_NQR_line_MHz": 155}, "In": {"Vzz_1e21_V_per_m2": -21.8, "asymmetry": 0.0, "Vzz_axis": "along c", "isotope": "115In", "quadrupole_coupling_size_MHz": 407, "highest_NQR_line_MHz": 67.8}, "N": {"Vzz_1e21_V_per_m2": -0.21, "asymmetry": 0.0, "isotope": "14N", "quadrupole_coupling_size_MHz": 0.106, "highest_NQR_line_MHz": 0.08}}}, "ground_state": {"method": "r²SCAN", "program": "dft", "energy_above_hull_meV_per_atom": 0, "magnetic_order": "none"}, "notes_on_the_results": {"notes": ["By Löwdin's projections, In's p orbital along the axis of Vzz holds 1.03 electrons, and the two across it 0.64 each on average. These counts move charge from anions to cations, so they compare only between sites with like neighbours, and to about 0.03 electron. In our tests such counts followed large changes of a gradient, but not always those of about 10%.", "At Hf and N, a coarser mesh of k-points may change the gradient by up to a quarter, or by 0.04 × 10²¹ V/m² where it is small."]}, "run_times": {"this_property": ["r²SCAN single point with electric field gradients (8 atoms, 3,750 k-points): 10 s on 16 vCPUs (AMD EPYC).", "r²SCAN single point with electric field gradients (8 atoms, 2,000 k-points): 23 s on 4 vCPUs (AMD EPYC).", "r²SCAN single point (8 atoms, 900 k-points): 17 s on 4 vCPUs (AMD EPYC).", "Together these used 5.3 vCPU-minutes."]}}